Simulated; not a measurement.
{"formula": "KCrF3", "space_group": "I4/mcm", "property": "magnetocrystalline anisotropy and orbital moments", "method": {"name": "r²SCAN with spin–orbit coupling, in the projected form, by second variation, without the spins' canting", "program": "dft", "known_error": "Our tests hardly cover such a crystal, and so don't give its error. r²SCAN has no unique form for spins that can tilt. On 60 random magnets with small cells, in the DFT code but with older PAW data and coarser k-meshes, the spin–orbit part in its multicollinear form, which we trust less, differed from the projected form's by a median of 21%, and had the other sign for 6."}, "notes": ["In the calculated order, spins are opposed in all of the Cr–Cr pairs at 4.00 Å and in none at 4.28 Å. The real crystal's pattern can be another.", "The anisotropy is for 0 K, and includes the dipolar energy. We haven't tested the orbital moments against measurements.", "An element's sites are numbered as they come in the structure.", "The remaining notes are on the crystal's structure and ground state.", "In our tests on five chlorides and bromides, the gap in r²SCAN with a U was up to 1.5 eV too narrow. We have tested no fluoride, whose gap may be several eV too narrow.", "r²SCAN+U can choose the wrong magnetic order, or give one to a crystal that really has none."], "caution": "Some of these results are doubtful; see the notes after them.", "values": {"anisotropy_constant_MJ_per_m3": -0.48, "anisotropy_energy_meV_per_magnetic_atom": -0.22, "easy_plane_at_right_angles_to": "c", "direction_is_clear_of_the_known_error": null, "orbital_moments_μB": {"spins along c": {"Cr": -0.013}, "spins along a": {"Cr": -0.02}}}, "structure": {"cell": {"a": 6.055, "c": 8.004}, "sites": [["K", "4a", 0, 0, 0.25], ["Cr", "4d", 0, 0.5, 0], ["F", "4b", 0, 0.5, 0.25], ["F", "8h", 0.2297, 0.7297, 0]], "relaxed_in": "r²SCAN+U (U = 1 eV on Cr)", "starting_structure": "a measured one from the Crystallography Open Database"}, "ground_state": {"method": "r²SCAN+U", "program": "dft", "energy_above_hull_meV_per_atom": 46, "magnetic_order": "antiferromagnetic"}, "notes_on_the_results": {"notes": ["These values may be far off, even in sign, since it is an insulator whose Cr has 4 of one spin's d orbitals, and none of the other's, over 80% full.", "Spin–orbit coupling is added to the collinear state by second variation. In r²SCAN the spin moments within atomic spheres are Cr ±3.09, F2 ±0.04 μB. This calculation leaves out the U, so its moments and gap differ from the ground state's. Without spin–orbit coupling, and on a rough k-mesh, the gap is about 1.5 eV.", "The spins come out lying in the plane at right angles to c. Along c they cost 0.221 meV per magnetic atom more, so K = −0.48 MJ/m³. In our tests on insulators semilocal functionals have missed by as much as this K, so which direction is easiest is in some doubt.", "In meV per magnetic atom, the energy along a less that along c is made of −0.137 from spin–orbit coupling in second variation and −0.084 from the dipolar fields between the atoms (without a sample's shape). Half the change in each element's spin–orbit energy is K +0.000, Cr −0.141, F +0.003. That splits what two elements cause together equally between them, and would add up to the first part if second order were exact.", "Orbital moments are means over a site's atoms, projected on orthogonalised (Löwdin) atomic orbitals, in second variation, and positive where parallel to the atom's spin.", "The dipolar part is summed over the spin density of the run without spin–orbit coupling. It leaves out each atom's field on itself, taking an atom to be all the points that lie nearest to it. With touching spheres as the atoms, it would be −0.095 meV per magnetic atom, in place of −0.084.", "In its projected form, r²SCAN sees the spin density only along the direction that is being tested, so a tilt of the spins away from that direction has no exchange field. Symmetry lets the spins cant when they lie along some of these directions. The projected form leaves out the energy of that canting, which can exceed the whole anisotropy, and reverse its sign. Second variation in the multicollinear form, which includes canting but can also give an ion a false anisotropy, above all one of spin ½, would make the whole energy along a less that along c −0.199 meV per magnetic atom, in place of −0.221.", "The finest k-mesh has 256 points, with a smearing of 0.05 eV. The directions are compared by their free energies at that smearing. The PAW data and the cutoff, of 627 eV, are the defaults of the DFT code.", "The remaining notes are on the crystal's structure and ground state.", "The lowest calculated mixture of competing phases rests on the fitted energy of Cr, with which that metal's compounds are usually off by 0.1 eV for each of its atoms, and seldom by over 0.3. Alloys and other metal-rich compounds of Cr are left out in r²SCAN+U, and one of them might lower the mixture."]}, "run_times": {"this_property": ["r²SCAN single point (20 atoms, 32 k-points, spin-polarised): 17 s on 4 vCPUs (Intel Xeon).", "NumPy and SciPy, dipolar sum over the spin density: 14 s on 4 vCPUs (Intel Xeon).", "r²SCAN single point with force-theorem magnetic anisotropy, continued from the converged state, 3 runs (20 atoms, 32 k-points, spin-polarised): from 70 s to 3.5 min (256-point k-mesh for the non-self-consistent bands) on 4 vCPUs (Intel Xeon), summing to 7.2 min.", "Together these used 31 vCPU-minutes."]}}